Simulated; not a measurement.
{"formula": "Ni2ZrTe3", "space_group": "P2_1/m", "property": "orbital make-up of the electronic states", "method": {"name": "r²SCAN+rVV10, with Löwdin's projections of the states", "program": "our DFT code", "known_error": "In our tests on 61 crystals, our DFT code and VASP agreed within 0.05 eV on a centre and 1 point on a share nine times in ten, but another choice of orbitals often changes a share by 10 to 60% of itself, and typically moves a centre by 0.1 eV, or by 0.3 for an early metal's d and 0.7 for a metal's p."}, "notes": ["Our DFT code projects the states on free atoms' orbitals, made orthogonal by Löwdin's method, and our own script averages over energy, so counts and shares are approximate.", "A shell's centre is the mean energy of the middle 80% of its filled states, over all its element's atoms, and its marks are the means around their 10% and 90% points. Its count includes its share of the bonds, so a formally empty shell has one too.", "Energies are from the Fermi level, and states are counted down to −12 eV, or −17 for Zr 4d, Te 5s and Te 5p. A shell may have gaps between its marks, so its centre is a mean and needn't be a level. Weight in a distant band can pull a mark far out, and the centre too.", "Densities of states are of both spins, and are converged to about 5%, except beside narrow peaks and in dips. Those at the Fermi level are averaged over about 0.1 eV, so beside a steep edge they take in its tail.", "The rest of the states lies in shells that aren't named, such as most elements' outer s, or in no orbital, as between the atoms. Most metals' empty p shells aren't projected on, so their neighbours' counts and shares take in part of that weight.", "These states are calculated without spin–orbit coupling, which would split Te 5p."], "caution": "The crystal's structure or ground state is in some doubt; see the notes after the results.", "values": {"filled_shells": {"Ni 3d": {"electrons_per_atom": 8.9, "centre_eV": -1.88, "lower_mark_eV": -3.6, "upper_mark_eV": -0.6}, "Zr 4d": {"electrons_per_atom": 3.1, "centre_eV": -2.6, "lower_mark_eV": null, "upper_mark_eV": -0.5}, "Te 5s": {"electrons_per_atom": 1.8, "centre_eV": -11.54, "lower_mark_eV": -12.3, "upper_mark_eV": -7.4}, "Te 5p": {"electrons_per_atom": 4.3, "centre_eV": -3.21, "lower_mark_eV": -5.2, "upper_mark_eV": -0.8}}, "states_at_the_fermi_level_per_eV_per_atom": 0.69, "mean_states_per_eV_per_atom_in_ranges_from_the_fermi_level": {"−1.5 to 0 eV": 1.16, "−0.3 to 0 eV": 0.81, "0 to 0.3 eV": 0.61, "0 to 1.5 eV": 0.31}, "shares_at_the_fermi_level_percent": {"Ni 3d": 50, "Te 5p": 34, "Zr 4d": 12, "Te 5s": 1, "the rest": 3}, "states_at_the_fermi_level_per_eV_per_atom_of_its_element": {"Ni 3d": 1.03, "Zr 4d": 0.49, "Te 5s": 0.013, "Te 5p": 0.48}}, "structure": {"cell": {"a": 7.423, "b": 3.895, "c": 10.276, "beta": 104.68}, "sites": [["Ni", "2e", 0.0408, 0.25, 0.4294], ["Ni", "2e", 0.5882, 0.25, 0.0892], ["Zr", "2e", 0.2086, 0.25, 0.6973], ["Te", "2e", 0.5873, 0.25, 0.845], ["Te", "2e", 0.7359, 0.25, 0.5135], ["Te", "2e", 0.9506, 0.25, 0.1648]], "relaxed_in": "r²SCAN+rVV10", "starting_structure": "a calculated one, made by putting other elements into a structure from the Materials Project or the Crystallography Open Database and relaxing it with the learned potential PET-OMat"}, "ground_state": {"method": "r²SCAN+rVV10", "program": "our DFT code", "energy_above_hull_meV_per_atom": 22, "magnetic_order": "ferromagnetic", "kind_of_order_is_decided_in_this_method": false}, "notes_on_the_results": {"notes": ["Part of Zr 4d lies far down, among the s bands, which pull its lower mark down to −7.2 eV, so that isn't given as a value.", "Within 1.5 eV of the Fermi level the density of states, per eV and atom and averaged over about 0.1 eV, is highest (2.04) at the lower end of that range. Within 1.5 eV of the Fermi level it is lowest (0.12) at +0.90 eV.", "The remaining notes are on the crystal's structure and ground state.", "The magnetic order is undecided, since the lowest states are too close to rank with confidence. DFT often gives a metal weak moments that the real one lacks, so this one's may not be real."]}, "run_times": {"this_property": ["Our DFT code, r²SCAN+rVV10 single point with density of states (12 atoms, 180 k-points, 1,071-point k-mesh for the density of states, spin-polarised): 2.3 min on 16 vCPUs (AMD EPYC)."]}}